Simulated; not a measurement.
{"formula": "Mn2Si", "space_group": "I4/mmm", "property": "magnetic moments under pressure", "method": {"name": "r²SCAN, from cells of slightly less and more volume with the shape and atoms relaxed, at 0 K", "program": "dft", "known_error": "In our tests of r²SCAN on three strongly magnetic metals, the net moment's fall with pressure was within 12% of the measured one in two of them, but three times too small in YFe₂, and in 29 crystals whose d ln m/d ln V was 1 or more, another meta-GGA found no magnetic order in half, and typically differed by a factor of two in the rest."}, "notes": ["r²SCAN can give V, Cr or Mn moments that are too large, or that the real metal lacks, and may then make it far too soft. In one test, on ten metals in which a third or more of the atoms were of those elements and had at least 1 μB, three bulk moduli were 24 to 43% below the measured ones, and the rest within 18%.", "The remaining notes are on the crystal's structure and ground state.", "r²SCAN can give a metal moments that are too large, or that the real one lacks, and can choose the wrong order."], "caution": "The crystal's structure or ground state is in some doubt; see the notes after the results.", "structure": {"cell": {"a": 2.642, "c": 10.293}, "sites": [["Mn", "4e", 0, 0, 0.3421], ["Si", "2a", 0, 0, 0]], "relaxed_in": "r²SCAN", "starting_structure": "a calculated one from the Alexandria database"}, "values": {"log_moment_slope_with_log_volume": 1.59, "hydrostatic_bulk_modulus_GPa": 113}, "ground_state": {"method": "r²SCAN", "program": "dft", "energy_above_hull_meV_per_atom": 141, "magnetic_order": "antiferromagnetic"}, "notes_on_the_results": {"notes": ["With 2% less and more volume (steps of 0.02 in ln V), and the shape and atoms relaxed, in the same magnetic order, the pressure changes by +2.39 and −2.15 GPa, which is a bulk modulus of 113 GPa. Each 1% of volume changes a by 0.26% and c by 0.49%.", "The integral of the spin density's size, which is 1.97 μB per atom, changes by −3.23% when squeezed and by +3.13% when stretched, so d ln m/d ln V is 1.59.", "The remaining notes are on the crystal's structure and ground state.", "The crystal's relaxation moved far from the starting structure.", "Another structure of this formula, one built by analogy with a form of Ni₂Si, in space group Pnma, lies 63 meV per atom below the crystal."]}, "run_times": {"this_property": ["r²SCAN relaxation in a fixed cell, 5 runs (3 atoms, 6,561 k-points, spin-polarised): from 12 s (1 step) to 17 s (3 steps) on 16 vCPUs (AMD EPYC), summing to 70 s."]}}